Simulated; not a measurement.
{"title": "The binding of Ni–B pairs in Cu", "host": {"structure": "face-centred cubic", "space_group": "Fm-3m (225)", "sites_in_the_supercell": 108, "its_shortest_side_Å": 10.7}, "method": "Plane-wave PAW DFT in VASP 6.6.1, at 0 K and with no zero-point energy, in one periodic supercell of the ideal crystal. The learned potential PET-MAD proposed starts, and r²SCAN relaxed them. PBEsol and RPBE are single points on those structures, scaled to each one's own volume, and might themselves prefer others. All three share r²SCAN's corrections for a denser k-mesh and for elastic images. Relaxations were at a fixed lattice, at 420 eV on a 2×2×2 shifted mesh. The pairs' began shaken, and any symmetry that they nearly ended with was then made exact. The guests' values are from final single points at 500 eV, on a 4×4×4 shifted mesh, with Gaussian smearing of 0.2 eV extrapolated to none. The denser mesh is 6×6×6 shifted, with r²SCAN's density held, so VASP warns of its stress and forces, which aren't used. The potential relaxed 33 placings of the pair, and r²SCAN 3 of those: the nearest few, and the potential's lowest. So a lower form, or a bound one further apart, can have been missed. Sites are compared without the correction for images, with a replaced atom going to the bulk. Alone, Ni was relaxed with spin. No lone moment over 0.15 μB lasted, so the pairs were first relaxed without spin, and their final points started with moments of one sign. A run with spin began with a few cycles of PBEsol+U, which aren't meant to converge, so that its moments started full. No value has a U.", "definitions": "A binding energy is the total energy of the two lone guests' cells, less that of the pair's cell and the perfect one, so it's positive where they attract. It's corrected for each cell's elastic energy with its periodic images, by point dipoles in an anisotropic continuum, from r²SCAN's stresses and stiffness in all three methods. Each guest is on the site that r²SCAN found lowest for it alone, of those listed as tried, and may shift in a pair. Only the lowest place of each sort is given, and another, such as a second kind of void, can lie within 0.03 eV. The host lacks only the atoms that the guests replace. No further vacancy, antisite or third guest takes part, and nothing precipitates, though any of those may lie far lower. Spins are collinear, with no spin–orbit coupling. A relaxation volume is that by which the free crystal would swell, and a moment is that in the atom's own sphere. A guest's neighbours are the host's atoms up to 0.35 Å beyond its nearest. A lone guest's offset of under 0.1 Å from its site may only be left from a shaken start.", "lab_check": "Pairs of a substitutional and an interstitial guest missed our mark against measurements. For O with Ti, V and Ta in Nb, r²SCAN binds too weakly by 0.19, 0.14 and 0.24 eV (27, 25 and 80%), so its mean error is 37% of their mean binding, where the mark was 30%. The signs and the order are right. Those measurements (Lauf and Altstetter, Acta Metall. 27, 1979) rest on a model of trapping in alloys of a few per cent. No other host, and no interstitial but O, was checked.", "known_errors": "The cell's size is probably the largest error. Going from 108 to 256 atoms moved r²SCAN's binding energy of the closest pair by 0.004 eV (2%) for Al–Al in Cu and 0.005 (10%) for Cu–Cu in Al, but by 0.08 (48%) for Ti–O in Al, whose greatest fell by 0.06 (60%). So one of under about 0.1 eV may be the cell's, even where the methods agree. Relaxing at the coarser settings can leave 0.02 eV, which is 20% of a weak binding of 0.1 eV. In five cases, denser meshes moved r²SCAN's by up to 0.024 eV (at most 14% of a case's largest), and the other two methods', with the shared correction, by up to 0.04 (at most 42%). In two, a higher cutoff with harder datasets moved them by up to 0.008 eV (5%). Those tests moved a lone guest's relaxation volume by up to 1.3 Å³ (20%). A harder search with the same potential, from another seed, found no lower pair in 6 of 6 cases. All these tests were in Al or Cu, but for one of the self-consistent mesh in Mo. Halving the smearing moves a binding energy by 0.005 eV on average (5% of a weak one), and by up to 0.025. No second code has repeated these values.", "host's_volume_per_atom_Å³": {"r²SCAN": 11.39, "PBEsol": 11.31, "RPBE": 12.41}, "lone_guests_in_r²SCAN": {"Ni": {"site": "in place of Cu", "neighbours_Å": "12 Cu at 2.52", "off_its_site_Å": 0.0, "Bader_charge": -0.06, "moment_μB": 0.0, "relaxation_volume_Å³": -1.1, "principal_elastic_dipoles_eV": [-1.1, -1.1, -1.1]}, "B": {"site": "between the sites", "other_sites_tried_eV_above_it": {"in place of Cu": 0.07}, "neighbours_Å": "6 Cu at 1.94", "Bader_charge": -0.25, "relaxation_volume_Å³": 10.2, "principal_elastic_dipoles_eV": [10.4, 10.4, 10.4]}}, "pairs": [{"distance_Å": 1.84, "binding_energy_eV": {"r²SCAN": 0.467, "PBEsol": 0.445, "RPBE": 0.441}, "of_which_the_corrections_eV": {"for_images": -0.005, "to_the_densest_mesh": -0.028}, "r²SCAN": {"shared_neighbours": 4, "change_in_relaxation_volume_Å³": -0.1, "host's_largest_move_Å": 0.16, "Ni": {"neighbours_Å": "4 Cu at 2.45, 4 Cu at 2.54, 4 Cu at 2.75", "off_its_site_Å": 0.15, "Bader_charge": -0.1, "moment_μB": 0.0}, "B": {"neighbours_Å": "4 Cu at 1.95, 1 Cu at 1.98", "Bader_charge": -0.19, "moment_μB": 0.0}}}, {"distance_Å": 3.13, "binding_energy_eV": {"r²SCAN": -0.019, "PBEsol": -0.017, "RPBE": -0.018}, "of_which_the_corrections_eV": {"for_images": -0.005, "to_the_densest_mesh": -0.025}, "r²SCAN": {"shared_neighbours": 3, "change_in_relaxation_volume_Å³": 0.0, "host's_largest_move_Å": 0.16, "Ni": {"neighbours_Å": "3 Cu at 2.50, 9 Cu at 2.54", "off_its_site_Å": 0.03, "Bader_charge": -0.04, "moment_μB": 0.0}, "B": {"neighbours_Å": "6 Cu at 1.94", "Bader_charge": -0.24, "moment_μB": 0.0}}}, {"distance_Å": 4.03, "binding_energy_eV": {"r²SCAN": -0.001, "PBEsol": -0.002, "RPBE": 0.0}, "of_which_the_corrections_eV": {"for_images": -0.004, "to_the_densest_mesh": -0.022}, "r²SCAN": {"shared_neighbours": 1, "change_in_relaxation_volume_Å³": 0.0, "host's_largest_move_Å": 0.16, "Ni": {"neighbours_Å": "1 Cu at 2.44, 1 Cu at 2.49, 2 Cu at 2.50, 3 Cu at 2.51, 1 Cu at 2.52, 2 Cu at 2.54, 2 Cu at 2.55", "off_its_site_Å": 0.04, "Bader_charge": -0.07, "moment_μB": 0.0}, "B": {"neighbours_Å": "5 Cu at 1.94, 1 Cu at 1.95", "Bader_charge": -0.25, "moment_μB": 0.0}}}], "greatest_binding_energy_of_these_eV": {"r²SCAN": 0.467, "PBEsol": 0.445, "RPBE": 0.441}, "the_methods'_agreement": {"the_closest_form": "attracts in r²SCAN, PBEsol and RPBE", "each_method's_lowest_form": "attracts in r²SCAN, PBEsol and RPBE", "methods_that_prefer_another_form_than_r²SCAN's_by_over_0.02_eV": "none"}, "pairing_constant": {"about": "The number of pairs over the product of the lone guests' numbers, all three counted per host atom, in a dilute solution at equilibrium. It's summed over the listed forms that bind, each by its number of orientations, and has no vibrational or magnetic entropy, so it's good only to an order of magnitude at best. It's less sure where a lone guest rattles on its site, as F does in Cu, whose 24 orientations could as well count as one. The guests may not move fast enough to reach it.", "log10_at_100_°C": {"r²SCAN": 7.1, "PBEsol": 6.8, "RPBE": 6.7}, "log10_at_400_°C": {"r²SCAN": 4.3, "PBEsol": 4.1, "RPBE": 4.1}}, "atoms_near_r²SCAN's_lowest_pair_Å": "Ni 0.00 0.00 0.00; B 0.00 0.00 1.84; Cu 1.95 0.00 1.94; Cu -1.95 0.00 1.94; Cu 0.00 1.95 1.94; Cu 0.00 -1.95 1.94; Cu 0.00 0.00 3.81; Cu 1.81 0.00 -1.66; Cu -1.81 0.00 -1.66; Cu 0.00 1.81 -1.66; Cu 0.00 -1.81 -1.66; Cu 1.79 1.79 0.14; Cu -1.79 1.79 0.14; Cu 1.79 -1.79 0.14; Cu -1.79 -1.79 0.14; Cu 1.80 1.80 3.73; Cu -1.80 1.80 3.73; Cu 1.80 -1.80 3.73; Cu -1.80 -1.80 3.73", "doubts": ["Some of these results are doubtful; see the notes after them."], "notes_on_the_results": {"doubts": ["For the lone B, a position in place of Cu lies only 0.07 eV higher, so it may be the real one.", "At 3.13 and 4.03 Å, the correction to the densest mesh is over half the size of r²SCAN's binding energy, and a denser one could change it again. The methods share that correction, so their agreement doesn't test it."]}, "run_times": ["a reference's energy against its size, by r²SCAN in VASP (1 atoms): 138 s on 32 vCPUs (AMD EPYC).", "a reference's energy against its size, by PBEsol in VASP (1 atoms): 50 s on 32 vCPUs (AMD EPYC).", "a reference's energy against its size, by RPBE in VASP (1 atoms): 55 s on 32 vCPUs (AMD EPYC).", "a relaxation by r²SCAN at the quick settings, in VASP, 9 runs (108 to 109 atoms): 539 to 4,213 s each on 32 vCPUs (AMD EPYC, Intel Xeon).", "the strained host, for its stiffness, by r²SCAN in VASP, 6 runs (1 atoms): 391 to 592 s each on 32 vCPUs (AMD EPYC).", "tests of the perfect cell for a distortion and a moment, by r²SCAN in VASP (108 atoms): 4,659 s on 32 vCPUs (AMD EPYC).", "a single point by r²SCAN at the final settings, and on a denser mesh with its density held, in VASP, 7 runs (108 to 109 atoms): 1,331 to 21,861 s each on 32 vCPUs (AMD EPYC, Intel Xeon).", "a search with the learned potential PET-MAD, 6 runs: 40 to 178 s each on 8 vCPUs (AMD EPYC, Intel Xeon).", "a single point by PBEsol at the final settings, in VASP, 6 runs (108 to 109 atoms): 366 to 2,489 s each on 32 vCPUs (AMD EPYC, Intel Xeon).", "a single point by RPBE at the final settings, in VASP, 6 runs (108 to 109 atoms): 449 to 2,787 s each on 32 vCPUs (AMD EPYC, Intel Xeon)."]}